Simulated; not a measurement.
{"film": "amorphous In–Ga–Zn oxide (In:Ga:Zn = 1:3:2)", "defect": "an oxygen vacancy", "method": "Plane-wave PAW DFT in VASP 6.6.1, with the potentials In_d, Ga_d_GW, Zn, O and H, at 450 eV, in a periodic amorphous cell of about 72 metal atoms, made self-consistent at the one k-point (¼, ¼, ¼). Each run begins with a rough one in PBEsol, which in a charged cell gives a BRMIX warning, as it starts from neutral atoms. Every run is a single point at a structure that r²SCAN relaxed in our DFT code, in a cell that a learned potential had quenched. A defect's structure is a minimum from a search about one site. It needn't be the lowest there, nor its charge the stable one. The cell has one defect for about 100 O, and a uniform background cancels any charge. Its O are matched to the perfect film's by the least movement, which also names any vacant site, and a distance from the defect is from the nearest of that site and its H. r²SCAN and LAK are meta-GGAs, and HSE06 is a screened hybrid. A quadrupole coupling, as NMR sees it, is C_Q = eQV_zz/h, where V_zz is the largest principal value in size of the electric field gradient at the nucleus, with the atoms at rest and no spin. η is that tensor's asymmetry, from 0 to 1, and near 1 the sign of C_Q means little. Q is 2.85783 for ²H, −25.58 for ¹⁷O, 772 for ¹¹⁵In, 107 for ⁷¹Ga and 122 for ⁶⁷Zn, in mb (Pyykkö, Mol. Phys. 116, 1328, 2018), the last good to 8%. The cores are frozen, so their polarisation is left out. The atoms described are any H, any hydroxyl's O, the nearest metal to any H on metal and, where electrons are trapped, the nearby metal or pair of metals whose spheres gain most s electrons in r²SCAN. Beside an H, those must also match the metals that hold the electrons in our DFT code. If that leaves no O or no metal, the most changed one is added, which is that within 4 Å whose 1s level the defect moves most, up or down. In, Ga and Zn count as bonded to O within 2.65, 2.35 and 2.5 Å, and to H within 2.45, 2.2 and 2.25, and H to O within 1.3.", "film's_making": "The film is modelled by 8 cubic, periodic and stoichiometric cells of 168 atoms, with no surface and no hydrogen of their own. A learned potential cooled each from a melt, at 10 K/ps from 1,900 to 700 K, at no pressure. r²SCAN relaxed the cells to zero pressure, though a cube keeps a shear stress of about 1 GPa, and aged them: it put a vacancy (neutral, and +2) or a proton at each O, or a hydride beside each metal atom, relaxed, undid that and relaxed again, and kept any form that was over 0.04 eV lower with no O–O or metal–metal bond. A wider search can still find lower ones. A sputtered or ALD film isn't made so, and its structure may differ.", "known_errors": "Against PySCF's r²SCAN with all electrons in 11 small molecules, the gradients at In, Ga and Zn were on average 10 to 12% too small with the usual potentials, and 2 to 4% with semicore ones, which free the next s and p shells. With either they were about 4% too small at O, and 3% too large at H. In four cells of amorphous InGaZnO₄, semicore potentials raised In's by 10%, Ga's by 9% and Zn's by 4%. No value here is corrected for that. In five defects' cells with the usual potentials, a cutoff of 600 eV or four k-points moved an element's in r²SCAN by under 1% on average. No larger cell was tried, and no second code has repeated a film.", "lab_check": "Against seven measured couplings of Zn, Ga and O in crystalline oxides and hydroxides, r²SCAN's median miss was 20%, which misses our bar of 15%, LAK's 20% and HSE06's 18%. r²SCAN's were 20 to 26% too small at three Ga, 43% at the one Zn, and up to 17% too large at three O. With semicore potentials, which we tried afterwards, its median miss was 18%. We found none at In or H, or in a film.", "series": "Quadrupole couplings: oxygen vacancies in amorphous In–Ga–Zn oxide (In:Ga:Zn = 1:3:2)", "cell": {"name": "cell 4, site 157", "atoms_with_no_defect": "In12 Ga36 Zn24 O96", "side_Å": 12.92, "film's_density_g/cm³": 5.48}, "charge": "0", "metals_about_the_vacant_site_in_the_perfect_film": "Ga3", "atoms_within_4_Å_of_the_defect_or_described_below,_by_their_numbers_in_this_cell,_xyz_in_Å": "the vacant site: 0.00 0.00 0.00; Ga 34: -0.62 0.90 -0.88; Ga 13: -0.31 -1.59 -0.35; Ga 45: 0.64 0.72 1.68; O 99: -0.80 1.66 0.82; O 157: 2.19 -0.27 1.26; O 119: -1.61 -2.36 0.75; O 94: 1.12 -2.75 0.09; O 111: 0.18 2.31 -1.87; O 164: -2.07 0.36 -2.11; O 153: -0.70 -2.09 -2.12; O 115: -0.32 -0.08 3.04; O 155: 1.76 2.24 1.84; Zn 49: 2.86 -1.92 0.44; Zn 57: -1.37 -1.79 2.65; Ga 31: -1.04 -0.79 -3.35; Zn 63: -2.06 2.80 1.89", "nuclei": [{"nucleus": "¹⁷O of atom 153", "is": "the most changed O within 4 Å", "neighbours_(and_how_many_O_each_metal_has)": "Ga at 1.82 Å (4 O), Zn at 1.87 Å (4 O), Ga at 1.88 Å (3 O)", "from_the_defect_Å": 3.06, "in_the_perfect_film": "Ga at 1.83 Å (4 O), Ga at 1.83 Å (5 O), Zn at 1.89 Å (4 O)", "moved_from_there_Å": 0.27, "in_the_perfect_film_in_r²SCAN": {"C_Q_MHz": 5.2, "η": 0.47}, "C_Q_MHz": {"r²SCAN": 4.53, "LAK": 4.04, "HSE06": 4.77}, "η": {"r²SCAN": 0.3, "LAK": 0.32, "HSE06": 0.31}}, {"nucleus": "⁷¹Ga of atom 34", "is": "a metal with a share of the trapped electrons", "neighbours": "O at 1.88, 1.90 and 1.98 Å; nearest metal Ga at 2.57 Å", "from_the_defect_Å": 1.41, "in_the_perfect_film": "O at 1.80, 1.87, 1.87 and 1.89 Å; nearest metal Ga at 3.05 Å", "moved_from_there_Å": 0.56, "s_electrons_gained_in_r²SCAN": 0.09, "in_the_perfect_film_in_r²SCAN": {"C_Q_MHz": -11.9, "η": 0.86}, "C_Q_MHz": {"r²SCAN": 23.4, "LAK": 23.6, "HSE06": 24.2}, "η": {"r²SCAN": 0.44, "LAK": 0.51, "HSE06": 0.46}}, {"nucleus": "⁷¹Ga of atom 13", "is": "a metal with a share of the trapped electrons", "neighbours": "O at 1.87, 1.88 and 1.90 Å; nearest metal Ga at 2.57 Å", "from_the_defect_Å": 1.66, "in_the_perfect_film": "O at 1.83, 1.83, 1.87 and 1.87 Å; nearest metal Ga at 3.00 Å", "moved_from_there_Å": 0.24, "s_electrons_gained_in_r²SCAN": 0.08, "in_the_perfect_film_in_r²SCAN": {"C_Q_MHz": -12.6, "η": 0.34}, "C_Q_MHz": {"r²SCAN": -13.1, "LAK": -14.1, "HSE06": -13.9}, "η": {"r²SCAN": 0.71, "LAK": 0.67, "HSE06": 0.69}}], "other_atoms_within_4_Å": {"columns": "the atom (and its neighbours), its distance from the defect in Å, C_Q in MHz in the perfect film in r²SCAN, the same here in r²SCAN, LAK and HSE06, and η here in r²SCAN", "rows": ["Ga 45 (4 O) 1.94 -17.1 27.9 28.0 28.7 0.36", "O 99 (Ga2Zn, was GaZn2) 2.02 5.22 6.04 5.70 6.20 0.09", "O 157 (InGaZn) 2.54 5.00 5.54 5.05 5.78 0.66", "O 119 (InGaZn) 2.96 4.52 4.65 4.25 4.83 0.49", "O 94 (Ga2Zn) 2.97 5.26 5.10 4.65 5.32 0.78", "O 111 (Ga2Zn) 2.98 5.35 5.47 5.10 5.69 0.77", "O 164 (Ga3) 2.98 5.67 5.80 5.46 5.99 0.54", "O 115 (Ga2Zn) 3.06 6.44 6.49 6.06 6.66 0.05", "O 155 (InGa2) 3.39 -4.74 -3.54 -3.40 -3.66 0.98", "Zn 49 (4 O) 3.48 -14.1 17.2 17.5 17.5 0.58", "Zn 57 (4 O) 3.48 7.4 7.5 7.6 7.8 0.60", "Ga 31 (4 O, was 5 O) 3.59 22.4 24.1 24.4 24.8 0.47", "Zn 63 (4 O) 3.96 18.0 -11.7 -11.8 -12.3 0.68"]}, "run_times": ["r²SCAN ground state, with core levels and field gradients, in VASP, 2 runs (167 to 168 atoms): 634 to 820 s each on 16 vCPUs (AMD EPYC, Intel Xeon).", "LAK ground state, with core levels and field gradients, in VASP (167 atoms): 824 s on 16 vCPUs (Intel Xeon).", "HSE06 ground state, with core levels and field gradients, in VASP (167 atoms): 4,339 s on 16 vCPUs (AMD EPYC)."]}